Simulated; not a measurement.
{"formula": "CaCo2Ga", "space_group": "R-3m", "property": "plasma frequency and Fermi velocity", "method": {"name": "r²SCAN", "program": "The DFT code and BoltzTraP2 26.3.1", "known_error": "In our tests on 28 metals, its plasma frequencies missed the measured ones by 13% in the median and were mostly too high, most of all in the magnets Fe and FeSn, at 1.7 and 2.6 times the measured."}, "notes": ["BoltzTraP2 interpolated the bands from 3000 irreducible k-points. The sums over the Fermi surface are at 300 K, without spin–orbit coupling. The plasma frequency is Drude's, unscreened. All electrons are taken to have one mean free path λ, which isn't calculated. Correlations that make electrons heavier are left out.", "These are the figures of the magnetic order that is given, and can change much with that order.", "The remaining notes are on the crystal's structure and ground state.", "r²SCAN puts the magnetic metals Cr, Fe and Co too low in energy beside many of their compounds, so one that has been made can seem unstable, most of all where that element is among its competing phases.", "r²SCAN can give a metal moments that are too large, or that the real one lacks, and can choose the wrong order."], "caution": "The crystal's structure or ground state is in some doubt; see the notes after the results.", "structure": {"cell": {"a": 4.132, "c": 15.286}, "sites": [["Ca", "3a", 0, 0, 0], ["Co", "6c", 0, 0, 0.1794], ["Ga", "3b", 0, 0, 0.5]], "relaxed_in": "r²SCAN", "starting_structure": "a calculated one from the Alexandria database"}, "values": {"plasma_frequency_eV": 4.68, "rms_fermi_velocity_1e5_m_per_s": 6.72, "resistivity_times_mean_free_path_1e-16_ohm_m2": 16.7, "lowest_plasma_frequency_eV": 0.99, "highest_plasma_frequency_eV": 5.68, "resistivity_times_mean_free_path_along_best_axis_1e-16_ohm_m2": 11.4, "resistivity_times_mean_free_path_along_worst_axis_1e-16_ohm_m2": 225}, "ground_state": {"method": "r²SCAN", "program": "dft", "energy_above_hull_meV_per_atom": 101, "magnetic_order": "antiferromagnetic", "kind_of_order_is_decided_in_this_method": false}, "notes_on_the_results": {"notes": ["The plasma frequency is 5.68 eV in the ab plane and 0.99 along c, with a root mean square of 4.68. On their own k-mesh, these sums have 0.35 states per eV and atom at the Fermi level.", "The resistivity times λ is 11.4 × 10⁻¹⁶ Ω m² in the ab plane and 225 along c, with a harmonic mean of 16.7.", "The remaining notes are on the crystal's structure and ground state.", "The magnetic order is undecided, since the lowest states are too close to rank with confidence."]}, "run_times": {"this_property": ["r²SCAN single point with band energies, 13 runs (8 atoms, 1,728 k-points, spin-polarised): from 14 s (bands at 169 k-points) to 76 s (bands at 750 k-points) on 16 vCPUs, summing to 9.1 min.", "BoltzTraP2, band interpolation and Boltzmann transport, 5 runs (8 atoms, 8 bands): from 9 s (169 irreducible k-points) to 67 s (3,000 irreducible k-points) on 4 vCPUs (AMD EPYC), summing to 2.0 min.", "Together these used 2.6 vCPU-hours."]}}